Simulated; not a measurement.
{"material": "amorphous Si₅₆La₃₀Ti₁₄ oxide", "nominal_atomic_percent": {"La": 10.53, "O": 64.91, "Si": 19.65, "Ti": 4.91}, "how_its_cells_were_made": "The learned potential PET-MAD-S 1.6 cooled 6 melts of about 98 atoms (starting temperature 3700 to 4400 K) at 81 to 97 K/ps, with its pressure corrected to DFT's, to 45% of their starting temperature, and then to 300 K in a few ps. VASP, in r²SCAN+rVV10 without spin, then relaxed each glass's atoms and volume at 0 K. Springs kept the hot anions from pairing. So fast a quench leaves more disorder than a real glass has, and the composition may really crystallise or unmix.", "cell": "Number 4 of 6. One cell's values scatter about the glass's.", "atoms_in_the_cell": {"La": 12, "O": 66, "Si": 20, "Ti": 4}, "structure": {"method": "A learned potential's quench, last relaxed in r²SCAN+rVV10 by our DFT code.", "cubic_cell_side_angstrom": 11.208, "positions_angstrom": {"La": [[0.06, 4.45, 3.32], [8.38, 8.27, 7.85], [6.93, 2.37, 0.19], [3.74, 0.74, 1.27], [1.18, 9.12, 6.14], [3.38, 3.71, 5.53], [4.93, 7.85, 4.85], [11.01, 5.26, 8.33], [10.29, 1.95, 6.0], [8.94, 6.94, 0.7], [7.22, 10.31, 2.15], [6.75, 3.86, 6.92]], "O": [[7.41, 8.99, 0.24], [10.78, 8.26, 0.67], [2.27, 8.78, 2.95], [2.0, 0.22, 3.39], [1.22, 8.81, 9.87], [10.52, 9.66, 7.52], [2.06, 4.94, 7.04], [3.15, 10.53, 10.29], [6.18, 11.21, 0.01], [2.78, 7.27, 5.69], [1.17, 2.3, 10.51], [3.2, 1.22, 5.59], [7.38, 0.84, 4.22], [6.0, 7.8, 7.13], [0.72, 0.34, 8.78], [0.74, 0.24, 5.67], [9.86, 2.34, 3.66], [5.63, 6.5, 0.13], [10.82, 6.65, 3.19], [8.54, 1.17, 1.49], [7.2, 3.27, 2.85], [10.92, 4.57, 10.57], [5.25, 9.16, 9.7], [7.28, 4.58, 10.74], [3.82, 9.84, 5.27], [4.61, 9.78, 2.07], [9.44, 0.78, 8.39], [10.11, 10.0, 10.03], [10.76, 2.69, 1.33], [5.63, 2.85, 4.84], [5.9, 0.24, 6.29], [0.98, 7.19, 7.53], [1.53, 10.4, 0.93], [5.78, 5.55, 8.74], [7.64, 7.02, 9.74], [4.78, 0.25, 8.47], [7.9, 5.15, 4.69], [4.6, 2.35, 10.71], [2.53, 4.85, 3.51], [10.17, 7.38, 9.48], [8.73, 8.3, 2.78], [10.36, 4.7, 5.6], [4.71, 3.24, 7.57], [3.24, 9.74, 7.73], [8.63, 5.78, 7.18], [8.96, 5.04, 2.21], [10.7, 0.15, 2.42], [4.38, 7.21, 2.42], [3.62, 6.83, 8.13], [5.73, 1.31, 2.39], [1.62, 4.19, 1.16], [5.05, 5.64, 6.2], [8.08, 2.07, 6.63], [1.24, 2.6, 4.73], [6.72, 1.97, 8.9], [8.21, 10.57, 6.39], [7.44, 10.27, 9.0], [11.0, 9.14, 4.01], [0.23, 2.86, 8.02], [9.42, 7.35, 5.26], [3.03, 8.27, 0.47], [2.72, 1.92, 8.49], [6.45, 5.8, 2.6], [4.26, 4.73, 1.46], [6.62, 9.55, 4.45], [3.22, 2.55, 2.5]], "Si": [[10.5, 10.79, 8.66], [2.39, 6.52, 7.08], [3.54, 8.58, 1.99], [7.67, 4.8, 3.08], [4.1, 10.1, 9.05], [0.48, 3.46, 0.21], [9.92, 1.57, 2.24], [9.97, 7.89, 3.72], [9.14, 5.76, 5.63], [6.58, 5.89, 10.13], [7.06, 10.84, 5.31], [10.87, 8.57, 10.31], [5.17, 6.03, 1.6], [2.15, 9.44, 11.0], [1.78, 1.08, 4.76], [6.39, 2.08, 3.66], [6.6, 9.88, 10.36], [2.94, 4.07, 2.16], [5.12, 6.53, 7.6], [1.18, 1.9, 8.92]], "Ti": [[7.65, 0.72, 7.9], [4.1, 11.04, 6.47], [0.85, 10.13, 2.67], [4.52, 2.08, 8.94]]}}, "density": {"method": "The volume that VASP's r²SCAN+rVV10 gave after the learned potential's quench.", "known_error": "It was 4% from the measured density (root mean square) in 45 oxide glasses and dense films.", "g_per_cm3": 4.1}, "thermal_conductivity": {"method": "Calculated by the harmonic theory of Allen and Feldman, in r²SCAN+rVV10 without spin, by our plane-wave PAW DFT code. That relaxed the cell's atoms again at its volume, to 0.003 eV/Å, and found its force constants by perturbation theory, at 500 eV and Γ. They were interpolated to 4×4×4 wavevectors, with the long-ranged forces of the Born charges. A mode's diffusivity sums its couplings to the others by the heat flux, and we gave that sum's delta function a Gaussian's standard deviation of 1.2 meV, which is four spacings of the lower half of the modes. The modes have Bose–Einstein statistics, and the structure is frozen at every temperature. Anharmonicity, the long free paths of sound waves, any electrons' heat and a film's interfaces are left out.", "known_error": "It usually reads low, and it failed its check on films. For about 55 bulk oxide glasses at room temperature, it gave a median 0.8 of the measured value, and 0.65 to 1.1 for eight in ten. About a quarter of those were measured as diffusivities, which we multiplied by our own heat capacities. For 19 oxide and nitride films the median was 0.8 too, but that range was 0.5 to 1.6, and it predicted the changes between one laboratory's films no better than assuming none. In–Zn and In–Ga–Zn oxides read 0.45 to 0.75, and no oxide of Hf or Zr could be checked. Other temperatures are nearly unchecked, and the cold values can be much lower still, as Si₃N₄'s was at 100 K.", "at_300_k_w_per_m_k": 0.654, "along_x_y_and_z_at_300_k_w_per_m_k": [0.711, 0.614, 0.639], "by_temperature_w_per_m_k": {"100 K": 0.357, "150 K": 0.473, "200 K": 0.554, "250 K": 0.611, "300 K": 0.654, "400 K": 0.713, "500 K": 0.75, "600 K": 0.773}}, "dielectric_response": {"method": "Perturbation theory in r²SCAN+rVV10 by our DFT code, on a shifted 2×2×2 mesh, with the ions' part from the harmonic modes at Γ. One soft mode can dominate that part in a cell.", "known_error": "These weren't themselves checked against measurements. In 356 oxide cells both constants were a median 2% above those of a method in VASP, whose static constant erred by about 25% against measured oxides. That one was 1.6 to 1.8 times too high for five of nine films with much La or Zr, and only 0.4 to 0.6 of the four highest measured constants, those of Nb₂O₅, SrTa₂O₆, LaLuO₃ and a bismuth borate.", "electronic_dielectric_constant": 3.22, "static_dielectric_constant": 12.1, "mean_born_charges_e": {"La": 4.09, "O": -2.0, "Si": 3.31, "Ti": 4.27}}, "run_times": ["r²SCAN+rVV10 relaxation, perturbation theory with a field and Allen–Feldman sums in our DFT code (102 atoms): 607 s on 16 vCPUs (AMD EPYC)."]}